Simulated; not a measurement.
{"formula": "Na2NpN3", "space_group": "C2/m", "property": "Mössbauer parameters", "of": {"nucleus": "237Np"}, "method": {"name": "r²SCAN", "program": "dft", "known_error": "In our tests its isomer shifts missed 6 measured ones by 6 mm/s on average, of a range of 92."}, "notes": ["The parameters are for atoms at rest. They are calculated with harder PAW data than usual. Velocities are for the γ ray of 59.54 keV. The coupling is eQVzz, for the ground level's tabulated quadrupole moment Q of +3886 mb (Stone, IAEA, INDC(NDS)-0833, 2021).", "The isomer shift is against NpAl₂, from the density at the nucleus by a straight line that is fitted to the measured shifts of 6 sites. So few sites, of which only one is in a metal, make the known error itself unsure. The one of Np(VI) was missed by 16 mm/s when it was left out of the fit. We haven't compared this nucleus's calculated couplings with measured ones.", "Spin–orbit coupling is left out, which can move the gradients at and beside Np. In our tests it moved some heavy elements' by next to nothing, and Bi's in Bi₂Se₃ by over half.", "The line was fitted to shifts from −57 to +35 mm/s, so one outside that range may be further off.", "The remaining notes are on the crystal's structure and ground state.", "With spin–orbit coupling a gap in r²SCAN is usually too narrow, so it needn't be nearer the real one than the gap without."], "structure": {"cell": {"a": 6.031, "b": 9.969, "c": 6.012, "beta": 111.77}, "sites": [["Na", "2a", 0, 0, 0], ["Na", "2d", 0, 0.5, 0.5], ["Na", "4g", 0, 0.3427, 0], ["Np", "4h", 0, 0.1684, 0.5], ["N", "4i", 0.1815, 0, 0.6985], ["N", "8j", 0.2582, 0.1968, 0.3099]], "relaxed_in": "r²SCAN", "starting_structure": "a calculated one from the Alexandria database"}, "values": {"sites": {"Np": {"isomer_shift_mm_per_s": -61, "quadrupole_coupling_mm_per_s": 98.29, "Vzz_1e21_V_per_m2": 50.2, "asymmetry": 0.61, "Vzz_axis": "at 54° to its shortest bond (to N)"}}}, "ground_state": {"method": "r²SCAN", "program": "dft", "energy_above_hull_meV_per_atom": 50, "magnetic_order": "none"}, "notes_on_the_results": {"notes": ["The remaining notes are on the crystal's structure and ground state.", "At its size, the gap in r²SCAN is typically 20 to 40% too narrow, by our tests, and can be under half the real one."]}, "run_times": {"this_property": ["r²SCAN single point with electric field gradients (12 atoms, 216 k-points, 800 eV cutoff): 52 s on 4 vCPUs (AMD EPYC)."]}}